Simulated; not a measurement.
{"formula": "Y3Ir2Si4", "space_group": "C2/m", "property": "electric field gradients and quadrupole couplings", "method": {"name": "r²SCAN", "program": "dft", "known_error": "These runs use's own PAW data, which differ from the ground state's."}, "notes": ["The gradients are for atoms at rest. Vzz is the tensor's principal value of largest size. A coupling is the size of eQVzz/h, for the isotope's tabulated quadrupole moment Q (Stone, IAEA, INDC(NDS)-0833, 2021). A site's number counts its element's sites in the structure's order.", "Spin–orbit coupling is left out, which can move the gradients at and beside Ir. In our tests it moved some heavy elements' by next to nothing, and Bi's in Bi₂Se₃ by over half."], "caution": "Some of these results are doubtful; see the notes after them.", "values": {"sites": {"Y1": {"Vzz_1e21_V_per_m2": -2.77, "asymmetry": 0.33}, "Y2": {"Vzz_1e21_V_per_m2": -3.77, "asymmetry": 0.07}, "Ir": {"Vzz_1e21_V_per_m2": 16.4, "asymmetry": 0.65, "Vzz_axis": "at 84° to its shortest bond (to Si)", "isotope": "191Ir", "quadrupole_coupling_size_MHz": 324, "highest_NQR_line_MHz": 173}, "Si1": {"Vzz_1e21_V_per_m2": 4.06, "asymmetry": 0.81}, "Si2": {"Vzz_1e21_V_per_m2": -4.37, "asymmetry": 0.7}}}, "structure": {"cell": {"a": 10.735, "b": 4.141, "c": 7.978, "beta": 108.34}, "sites": [["Y", "2a", 0, 0, 0], ["Y", "4i", 0.3843, 0, 0.3016], ["Ir", "4i", 0.3103, 0, 0.6387], ["Si", "4i", 0.0977, 0, 0.4055], ["Si", "4i", 0.2798, 0, 0.9244]], "relaxed_in": "r²SCAN", "starting_structure": "a calculated one from the Alexandria database"}, "ground_state": {"method": "r²SCAN", "program": "dft", "energy_above_hull_meV_per_atom": 39, "magnetic_order": "none"}, "notes_on_the_results": {"notes": ["By Löwdin's projections in the DFT code, Ir's d orbitals hold 8.09 electrons, and dxy + dx²−y² − (dxz + dyz)/2 − dz² is +0.08, with z along the axis of Vzz. These counts move charge from anions to cations, so they compare only between sites with like neighbours, and to about 0.03 electron. A positive imbalance makes Vzz more positive, but uneven p orbitals, which aren't counted, often outweigh it.", "The gradient at Ir is less sure than the known error says.", "At Y1, Y2, Si1 and Si2, a coarser mesh of k-points may change the gradient by up to a quarter, or by 0.04 × 10²¹ V/m² where it is small.", "Where the asymmetry is near 1, Vzz's sign and axis say little."]}, "run_times": {"this_property": ["r²SCAN single point with electric field gradients (9 atoms, 2,800 k-points): 53 s on 16 vCPUs (Intel Xeon).", "r²SCAN single point with electric field gradients on a coarser k-mesh as a check (9 atoms, 1,280 k-points): 68 s on 4 vCPUs (Intel Xeon).", "r²SCAN single point (9 atoms, 576 k-points): 11 s on 16 vCPUs (AMD EPYC).", "Together these used 22 vCPU-minutes."]}}